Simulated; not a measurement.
{"series": "Guests making the same hops into vacancies of amorphous Ti₄₂Si₈N₅₀, in which only the guest changes", "guest": "Sb", "host": "amorphous Ti₄₂Si₈N₅₀", "what": "One Sb atom on a site of Ti, hopping into a vacancy of that site's element beside it. A real glass needn't diffuse by vacancies, which can close up, above all when it's warm.", "method": "Plane-wave PAW DFT in our DFT code, in neutral cells at the host's own lattice, with a Gaussian smearing of 0.1 eV and no vibrational terms. r²SCAN relaxed the atoms to about 0.025 eV/Å, and ran climbing-image elastic bands to 0.06, at the one k-point (¼, ¼, ¼) and without the program's default test that a top has only one unstable direction. Its energies are single points with a search for lower electronic states, on a shifted 2×2×2 mesh, with a smooth cutoff centred on 510 eV, and are extrapolated to no smearing. PBEsol and RPBE have the same structures, scaled to the host's volume in that functional, with no relaxation or search of their own, so a very low barrier can come out negative. They start from r²SCAN's state, or for a foreign guest from V to Ni afresh, with a moment on it.", "search": "The learned potential PET-MAD-S 1.6 tried 24 random vacancies, each with up to three of its nearest like atoms. 20 stayed open at both ends of a hop with a barrier, and each took its easiest such hop. r²SCAN ran 12 of them for the host's own atom, and these are among those that it confirmed. So they aren't a fair sample of all its sites, and probably favour that atom over a guest. A guest starts from that atom's band. The potential also relaxed three bowed paths for it, and r²SCAN ran the lowest that went another way, if that was about as low. Other neighbours' hops, and the vacancy's way back round the guest, weren't tried.", "definitions": "The substitution energy is that of exchanging a host atom for the guest, with both elements as reservoirs. It and the binding count from any lower state to which the host relaxed once its atom was put back (host_settled_by_eV). A vacancy's formation energy is against its own element too. The binding is positive where the guest makes the vacancy cheaper to form. The barrier is the path's top over its start. The activation over the host's own atom is the guest's barrier, less that atom's on the same hop and less the binding. An element's reference is its crystal, relaxed in each functional: rhombohedral Sb; hexagonal close-packed Ti. A rate is (kT/h) exp(−barrier/kT), with that prefactor assumed, for a guest that is already at the start. It ignores the hop back, and so is no rate of diffusion. Neighbours lie within 0.45 Å of the sum of the two covalent radii. Charges and volumes are Bader's, and are null where the program warned of unstable basins at or beside the guest, and for Be, whose charges proved erratic. Moments are Hirshfeld's, and in a host that is otherwise no magnet a small one on the cell alone may be an artefact. atoms_near lists those within 3.6 Å of the guest, by their x, y and z from it in Å. band is at the one k-point, and gives each image's distance of the guest from its start in Å, and its energy in eV. Of the other bands, an unfinished one was usually stopped as too high, so its top is no saddle, and one to no well ends under 0.05 eV below its top. band's_warnings are the program's own codes. estimated_change_at_a_relaxed_volume_eV comes from the pressures and the bulk modulus, and isn't included in any value.", "lab_check": "This sort of host hasn't been checked. In metallic glasses, changes between guests in the main method's mean activation over the host's own atom missed those in measured activation energies of diffusion by 105% of their size.", "known_errors": "Sites differ, and one guest's barriers in one host scatter by a median 60% of their mean. A missed path leaves a barrier too high. Twice as many bowed paths from another seed moved 48 barriers by a mean of 0.000 eV (0.0% of their mean size). Going from the one k-point to the mesh moved 1309 barriers of voids and vacancies by a mean of 0.05 eV (5% of their mean size), and a 3×3×3 mesh then moved 16 voids' barriers by a mean of 0.02 eV (1% of their mean size). VASP's r²SCAN, on the same structures, differed from 23 barriers by a mean of 0.005 eV (0.5% of their mean size). The test of a top's order left 13 voids' barriers unchanged, 12 of them in metallic glasses. Three more, in trial cells of nitrides, gave no comparison, as the repeat found a lower start. No larger cell was tried.", "the_host": {"cells": "3 periodic cells with no surface, chosen from four or five for a low energy and no strong Bragg peak, though so small a cell can be partly ordered or demixed. Learned potentials quenched them from the melt (NEP89, under 1 GPa, at about 100 and 400 K/ps; PET-MAD-S 1.6 at about 200 K/ps), with springs to keep hot anions from pairing. The learned PET-MAD-S 1.6 annealed each briefly and kept whichever of 560 or more local disturbances, swaps of unlike atoms among them, lowered it, and r²SCAN relaxed it to about zero stress. Such a glass can still settle further, and a deposited film can be more porous, less pure or crystalline.", "atoms_in_a_cell": {"N": 60, "Si": 10, "Ti": 50}, "in_r²SCAN_without_spin": {"density_g_cm3": 4.37, "one_cell's_rough_bulk_modulus_GPa": 180, "states_at_the_Fermi_level_per_eV_and_atom": 0.34, "mean_Bader_charges_e": {"N": -1.82, "Si": 1.97, "Ti": 1.79}}}, "over_the_hops": {"on_Ti_sites": {"substitution_energy_eV": {"count": 4, "mean": {"r²SCAN": 4.58, "PBEsol": 4.31, "RPBE": 4.29}, "r²SCAN's_range": [3.21, 5.71], "r²SCAN's_standard_error": 0.52, "methods'_agreement_beyond_0.05_eV": {"on_each_member's_sign": {"agree": 4, "disagree": 0}, "on_each_pair's_order": {"agree": 6, "disagree": 0}}}, "binding_to_the_vacancy_eV": {"count": 3, "mean": {"r²SCAN": 0.32, "PBEsol": 0.37, "RPBE": 0.21}, "r²SCAN's_range": [-0.13, 0.7], "r²SCAN's_standard_error": 0.24, "methods'_agreement_beyond_0.05_eV": {"on_each_member's_sign": {"agree": 3, "disagree": 0}, "on_each_pair's_order": {"agree": 2, "disagree": 1}}}, "barrier_eV": {"count": 4, "mean": {"r²SCAN": 0.7, "PBEsol": 0.55, "RPBE": 0.55}, "r²SCAN's_range": [0.34, 1.05], "r²SCAN's_standard_error": 0.16, "methods'_agreement_beyond_0.05_eV": {"on_each_member's_sign": {"agree": 4, "disagree": 0}, "on_each_pair's_order": {"agree": 5, "disagree": 0, "too_close_to_tell": 1}}}, "activation_over_the_host's_own_atom_eV": {"count": 3, "mean": {"r²SCAN": -0.58, "PBEsol": -0.74, "RPBE": -0.51}, "r²SCAN's_range": [-1.22, 0.44], "r²SCAN's_standard_error": 0.51, "methods'_agreement_beyond_0.05_eV": {"on_each_member's_sign": {"agree": 3, "disagree": 0}, "on_each_pair's_order": {"agree": 2, "disagree": 1}}}}}, "hops": [{"hop": 1, "cell": 1, "between_sites_of": "Ti", "left_the_site": "With no vacancy beside it, the guest slid 1.0 Å off the site.", "doubts": ["Some of these results are doubtful; see the notes after them."], "barrier_eV": {"r²SCAN": 0.84, "PBEsol": 0.74, "RPBE": 0.67}, "substitution_energy_eV": {"r²SCAN": 4.45, "PBEsol": 4.41, "RPBE": 4.29}, "binding_to_the_vacancy_eV": {"r²SCAN": 0.39, "PBEsol": 0.78, "RPBE": 0.32}, "activation_over_the_host's_own_atom_eV": {"r²SCAN": -0.94, "PBEsol": -1.45, "RPBE": -0.9}, "barrier_of_the_host's_own_atom_eV": {"r²SCAN": 1.4, "PBEsol": 1.41, "RPBE": 1.25}, "vacancy's_formation_energy_with_no_guest_eV": {"r²SCAN": 3.11, "PBEsol": 3.57, "RPBE": 2.77}, "log10_of_the_hop's_rate_per_s": {"100 °C": {"r²SCAN": 1.5, "PBEsol": 2.9, "RPBE": 3.9, "spread": 2.4}, "400 °C": {"r²SCAN": 6.8, "PBEsol": 7.6, "RPBE": 8.1, "spread": 1.3}}, "in_r²SCAN": {"with_no_vacancy": {"distance_from_the_site_Å": 1.0, "neighbours": {"N": {"count": 2, "shortest_Å": 2.26, "mean_Å": 2.3}, "Ti": {"count": 8, "shortest_Å": 2.66, "mean_Å": 2.97}}, "charge_e": 0.06, "volume_Å³": 22.2, "moment_μB": 0.0, "cell's_moment_μB": 0.7}, "at_the_start": {"neighbours": {"N": {"count": 2, "shortest_Å": 2.15, "mean_Å": 2.19}, "Ti": {"count": 7, "shortest_Å": 2.77, "mean_Å": 3.04}}, "charge_e": 0.36, "volume_Å³": 22.9, "moment_μB": 0.0, "cell's_moment_μB": 0.4}, "at_the_top": {"neighbours": {"N": {"count": 2, "shortest_Å": 2.12, "mean_Å": 2.15}, "Ti": {"count": 6, "shortest_Å": 2.62, "mean_Å": 3.03}}, "charge_e": 0.55, "volume_Å³": 22.6, "moment_μB": 0.0, "cell's_moment_μB": 0.6, "atoms_near": "N 1.97 0.04 -0.77; N -2.15 -0.34 0.01; N -0.63 -0.73 2.42; Ti -1.42 1.27 1.80; Ti 1.13 -1.56 -1.84; Ti -1.51 -2.10 -0.99; N 0.13 2.82 0.82; N 2.19 0.38 2.26; Ti 3.19 0.81 0.43; Ti -2.48 -1.41 1.81; Ti 2.28 1.30 -2.20; N 0.38 -3.27 -1.00; Si 1.33 -3.18 0.53"}, "moving_most_across_the_top": "the guest", "jump_Å": 2.09, "neighbours_left_behind": 4, "other_atoms_that_moved_over_1_Å": [], "band": [[0.0, 0.0], [0.5, 0.31], [1.2, 0.86], [1.9, 0.47], [2.0, 0.39], [2.1, 0.56], [2.1, 0.58]], "band's_warnings": ["neb_end_point"], "other_bands'_tops_eV": ["0.86"], "moved_with_spin": false, "rise_in_the_cell's_pressure_from_start_to_top_GPa": 0.59, "estimated_change_at_a_relaxed_volume_eV": {"barrier": -0.01}}, "notes_on_the_results": {"doubts": ["At the start, a host atom lies over 1 Å from its place in the hop of the host's own atom."]}}, {"hop": 2, "cell": 1, "between_sites_of": "Ti", "no_binding": "The guest's places with and without the vacancy are 1.0 Å apart, so the difference between two sites might count as binding.", "doubts": ["Some of these results are doubtful; see the notes after them."], "barrier_eV": {"r²SCAN": 0.55, "PBEsol": 0.28, "RPBE": 0.36}, "end_over_start_eV": {"r²SCAN": 0.53, "PBEsol": 0.32, "RPBE": 0.37}, "substitution_energy_eV": {"r²SCAN": 4.94, "PBEsol": 4.67, "RPBE": 4.79}, "barrier_of_the_host's_own_atom_eV": {"r²SCAN": 1.17, "PBEsol": 1.16, "RPBE": 1.02}, "log10_of_the_hop's_rate_per_s": {"100 °C": {"r²SCAN": 5.5, "PBEsol": 9.1, "RPBE": 8.1, "spread": 3.6}, "400 °C": {"r²SCAN": 9.0, "PBEsol": 11.0, "RPBE": 10.5, "spread": 2.0}}, "in_r²SCAN": {"with_no_vacancy": {"distance_from_the_site_Å": 0.6, "neighbours": {"N": {"count": 2, "shortest_Å": 2.06, "mean_Å": 2.08}, "Ti": {"count": 8, "shortest_Å": 2.64, "mean_Å": 2.94}}, "charge_e": 0.57, "volume_Å³": 20.4, "moment_μB": 0.0}, "at_the_start": {"neighbours": {"N": {"count": 1, "shortest_Å": 2.08, "mean_Å": 2.08}, "Ti": {"count": 6, "shortest_Å": 2.57, "mean_Å": 2.92}}, "charge_e": -0.04, "volume_Å³": 25.1, "moment_μB": 0.0}, "at_the_top": {"neighbours": {"N": {"count": 2, "shortest_Å": 2.07, "mean_Å": 2.23}, "Si": {"count": 1, "shortest_Å": 2.74, "mean_Å": 2.74}, "Ti": {"count": 10, "shortest_Å": 2.75, "mean_Å": 3.12}}, "charge_e": 0.62, "volume_Å³": 19.4, "moment_μB": 0.0, "atoms_near": "N -1.23 1.65 -0.21; N 0.94 0.53 -2.13; N -1.40 -1.31 1.75; N 0.86 -2.41 -0.77; Si 1.72 2.05 0.58; Ti 0.57 -0.45 2.65; N -2.17 -0.67 -1.74; Ti -0.91 -2.30 -1.69; Ti -0.23 2.44 -1.77; Ti -2.71 -1.34 0.21; Ti -0.29 -2.87 1.05; N 1.60 1.45 2.29; Ti 2.81 0.79 -1.35; Ti 1.59 -1.51 -2.37; Ti -0.80 -0.06 -3.15; Ti 2.50 -2.10 0.30; N 1.39 -2.27 2.05; Ti -2.85 1.27 -1.35"}, "moving_most_across_the_top": "N, 2.6 Å from the guest", "at_the_end": {"neighbours": {"N": {"count": 2, "shortest_Å": 2.06, "mean_Å": 2.11}, "Si": {"count": 1, "shortest_Å": 2.61, "mean_Å": 2.61}, "Ti": {"count": 10, "shortest_Å": 2.74, "mean_Å": 3.18}}, "charge_e": 0.77, "volume_Å³": 19.2, "moment_μB": 0.0}, "jump_Å": 1.59, "neighbours_left_behind": 2, "other_atoms_that_moved_over_1_Å": [], "band": [[0.0, 0.0], [0.4, 0.18], [1.1, 0.42], [1.5, 0.32], [1.7, 0.23], [1.7, 0.24], [1.7, 0.28], [1.6, 0.34], [1.5, 0.51], [1.6, 0.49]], "other_bands'_tops_eV": ["0.61"], "moved_with_spin": false, "rise_in_the_cell's_pressure_from_start_to_top_GPa": -0.5, "estimated_change_at_a_relaxed_volume_eV": {"barrier": 0.03}}, "notes_on_the_results": {"doubts": ["The end lies under 0.05 eV below the top, on the band or in the single points, so the guest may fall straight back.", "At the start, a host atom lies over 1 Å from its place in the hop of the host's own atom."]}}, {"hop": 3, "cell": 2, "between_sites_of": "Ti", "doubts": ["Some of these results are doubtful; see the notes after them."], "barrier_eV": {"r²SCAN": 0.34, "PBEsol": 0.24, "RPBE": 0.24}, "end_over_start_eV": {"r²SCAN": -0.41, "PBEsol": -0.57, "RPBE": -0.58}, "substitution_energy_eV": {"r²SCAN": 5.71, "PBEsol": 5.18, "RPBE": 5.25}, "binding_to_the_vacancy_eV": {"r²SCAN": 0.7, "PBEsol": 0.52, "RPBE": 0.46}, "activation_over_the_host's_own_atom_eV": {"r²SCAN": -1.22, "PBEsol": -1.18, "RPBE": -1.04}, "barrier_of_the_host's_own_atom_eV": {"r²SCAN": 0.87, "PBEsol": 0.89, "RPBE": 0.82}, "vacancy's_formation_energy_with_no_guest_eV": {"r²SCAN": 3.94, "PBEsol": 4.28, "RPBE": 3.41}, "log10_of_the_hop's_rate_per_s": {"100 °C": {"r²SCAN": 8.2, "PBEsol": 9.7, "RPBE": 9.6, "spread": 1.5}, "400 °C": {"r²SCAN": 10.6, "PBEsol": 11.4, "RPBE": 11.3, "spread": 0.8}}, "in_r²SCAN": {"with_no_vacancy": {"distance_from_the_site_Å": 0.3, "neighbours": {"N": {"count": 4, "shortest_Å": 2.13, "mean_Å": 2.23}, "Ti": {"count": 8, "shortest_Å": 2.83, "mean_Å": 3.15}}, "charge_e": 1.5, "volume_Å³": 17.1, "moment_μB": 0.0}, "at_the_start": {"neighbours": {"N": {"count": 2, "shortest_Å": 2.04, "mean_Å": 2.07}, "Ti": {"count": 7, "shortest_Å": 2.89, "mean_Å": 3.19}}, "charge_e": 0.81, "volume_Å³": 22.7, "moment_μB": 0.0, "atoms_near": "N 0.71 -0.08 1.91; N -2.09 0.04 0.27; Ti -2.19 -1.89 -0.16; Ti -0.73 -0.88 -2.71; N -0.79 2.09 1.91; N -0.74 -2.95 0.58; Ti 2.45 0.67 1.83; N 2.07 2.26 0.65; N 3.17 -0.26 0.18; Ti 2.72 1.36 -0.99; N 0.93 -1.73 -2.55; N -1.54 1.01 -2.75; Ti 0.40 3.19 0.83; N 0.06 3.20 -1.05; Ti -2.99 0.96 -1.29; Ti -0.59 0.73 3.30; Ti 2.67 -1.44 -1.64; Ti -2.67 1.59 1.55; Ti 0.42 -3.25 -1.43"}, "at_the_top": {"neighbours": {"N": {"count": 3, "shortest_Å": 1.98, "mean_Å": 2.17}, "Ti": {"count": 6, "shortest_Å": 2.87, "mean_Å": 3.21}}, "charge_e": 1.29, "volume_Å³": 20.8, "moment_μB": 0.0}, "moving_most_across_the_top": "the guest", "at_the_end": {"neighbours": {"N": {"count": 3, "shortest_Å": 1.99, "mean_Å": 2.06}, "Ti": {"count": 4, "shortest_Å": 2.83, "mean_Å": 3.02}}, "charge_e": 1.63, "volume_Å³": 17.2, "moment_μB": 0.0}, "jump_Å": 2.06, "neighbours_left_behind": 7, "other_atoms_that_moved_over_1_Å": ["N 1.1"], "band": [[0.0, 0.0], [0.2, 0.12], [0.4, 0.35], [0.7, 0.34], [0.8, 0.27], [0.9, 0.05], [1.2, 0.13], [1.6, 0.0], [2.1, -0.36]], "moved_with_spin": false, "rise_in_the_cell's_pressure_from_start_to_top_GPa": 0.04, "estimated_change_at_a_relaxed_volume_eV": {"barrier": 0.0}}, "notes_on_the_results": {"doubts": ["At the start, a host atom lies over 1 Å from its place in the hop of the host's own atom.", "At the end, a host atom lies over 1 Å from its place in the hop of the host's own atom."]}}, {"hop": 4, "cell": 3, "between_sites_of": "Ti", "doubts": ["Some of these results are doubtful; see the notes after them."], "barrier_eV": {"r²SCAN": 1.05, "PBEsol": 0.93, "RPBE": 0.95}, "end_over_start_eV": {"r²SCAN": 0.18, "PBEsol": 0.03, "RPBE": 0.25}, "substitution_energy_eV": {"r²SCAN": 3.21, "PBEsol": 2.97, "RPBE": 2.85}, "binding_to_the_vacancy_eV": {"r²SCAN": -0.13, "PBEsol": -0.18, "RPBE": -0.14}, "activation_over_the_host's_own_atom_eV": {"r²SCAN": 0.44, "PBEsol": 0.41, "RPBE": 0.42}, "barrier_of_the_host's_own_atom_eV": {"r²SCAN": 0.74, "PBEsol": 0.69, "RPBE": 0.67}, "vacancy's_formation_energy_with_no_guest_eV": {"r²SCAN": 3.92, "PBEsol": 4.15, "RPBE": 3.42}, "log10_of_the_hop's_rate_per_s": {"100 °C": {"r²SCAN": -1.3, "PBEsol": 0.4, "RPBE": 0.1, "spread": 1.7}, "400 °C": {"r²SCAN": 5.3, "PBEsol": 6.2, "RPBE": 6.0, "spread": 0.9}}, "in_r²SCAN": {"with_no_vacancy": {"distance_from_the_site_Å": 0.7, "neighbours": {"N": {"count": 2, "shortest_Å": 2.08, "mean_Å": 2.09}, "Si": {"count": 1, "shortest_Å": 2.95, "mean_Å": 2.95}, "Ti": {"count": 3, "shortest_Å": 2.97, "mean_Å": 3.14}}, "charge_e": 0.8, "volume_Å³": 22.0, "moment_μB": 0.0}, "at_the_start": {"neighbours": {"N": {"count": 2, "shortest_Å": 2.02, "mean_Å": 2.05}, "Ti": {"count": 4, "shortest_Å": 3.02, "mean_Å": 3.3}}, "charge_e": 0.98, "volume_Å³": 21.9, "moment_μB": 0.0}, "at_the_top": {"neighbours": {"N": {"count": 3, "shortest_Å": 2.02, "mean_Å": 2.15}, "Si": {"count": 1, "shortest_Å": 2.74, "mean_Å": 2.74}, "Ti": {"count": 3, "shortest_Å": 2.96, "mean_Å": 3.2}}, "charge_e": 1.48, "volume_Å³": 21.1, "moment_μB": 0.0}, "moving_most_across_the_top": "the guest", "at_the_end": {"neighbours": {"N": {"count": 4, "shortest_Å": 2.07, "mean_Å": 2.14}, "Ti": {"count": 4, "shortest_Å": 3.09, "mean_Å": 3.25}}, "charge_e": 1.71, "volume_Å³": 18.6, "moment_μB": 0.0}, "jump_Å": 2.99, "neighbours_left_behind": 4, "other_atoms_that_moved_over_1_Å": [], "band": [[0.0, 0.0], [0.1, 0.09], [0.4, 0.24], [1.0, 1.05], [1.4, 0.18], [2.0, 0.06], [3.0, -0.14], [3.0, -0.19], [3.0, 0.22], [2.9, 0.28], [3.0, 0.14]], "band's_warnings": ["neb_end_point"], "other_bands'_tops_eV": ["1.22 (unfinished)"], "moved_with_spin": false, "rise_in_the_cell's_pressure_from_start_to_top_GPa": 0.21, "estimated_change_at_a_relaxed_volume_eV": {"barrier": -0.02}}, "notes_on_the_results": {"doubts": ["For the host's own atom: The motion across the top is chiefly that of other atoms, so the barrier of the hopping atom's own step may differ."]}}], "run_times": ["r²SCAN relaxations and elastic bands in our DFT code, for a hop into a vacancy, 4 runs (119 atoms): 31 to 42 s each on one H200.", "searches for lower electronic states, and single points in r²SCAN, PBEsol and RPBE, in our DFT code, 6 runs (119 to 120 atoms): 40 to 140 s each on one H200.", "a search for paths on the learned potential PET-MAD-S 1.6, 4 runs (119 atoms): 493 to 790 s each on 4 vCPUs (AMD EPYC, Intel Xeon).", "r²SCAN relaxations and elastic bands in our DFT code, for a hop into a vacancy, 4 runs (119 atoms): 48 to 91 s each on one H100.", "searches for lower electronic states, and single points in r²SCAN, PBEsol and RPBE, in our DFT code, 9 runs (119 to 120 atoms): 33 to 155 s each on one H100.", "r²SCAN relaxations in our DFT code, of a guest on the host's site, 4 runs (120 atoms): 178 to 239 s each on 8 vCPUs (AMD EPYC 9755).", "r²SCAN relaxation of an element's crystal in our DFT code, 2 runs (2 atoms): 12 to 18 s each on 8 vCPUs (AMD EPYC).", "PBEsol relaxation of an element's crystal in our DFT code, 2 runs (2 atoms): 8 to 12 s each on 8 vCPUs (AMD EPYC).", "RPBE relaxation of an element's crystal in our DFT code, 2 runs (2 atoms): 8 to 16 s each on 8 vCPUs (AMD EPYC)."]}